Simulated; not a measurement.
{"formula": "ZnMnSnF6", "space_group": "P-31c", "property": "Bader charges", "method": {"name": "r²SCAN+U (U = 1.7 eV on Mn), with Bader's analysis of the density", "program": "our DFT code", "known_error": "In our tests on over 100 crystals, our DFT code's and VASP's mean charges of an element differed by 0.01 e in the median, and by about 0.3 e at most, in perchlorates, where our DFT code's match a calculation with all the electrons."}, "notes": ["A Bader charge is not an oxidation state: in a salt it's usually smaller, and in an alloy it also counts how the atoms share the space.", "Our own script averages the atoms' charges, and gives any maximum of the density on a bond between two like atoms of a non-metal or metalloid to those atoms.", "The values leave out spin–orbit coupling.", "The remaining notes are on the crystal's structure and ground state.", "In our tests on five chlorides and bromides, the gap in r²SCAN with a U was up to 1.5 eV too narrow. We have tested no fluoride, whose gap may be several eV too narrow.", "r²SCAN+U can choose the wrong magnetic order, or give one to a crystal that really has none."], "caution": "The crystal's structure or ground state is in some doubt; see the notes after the results.", "structure": {"cell": {"a": 5.462, "c": 10.104}, "sites": [["Zn", "2c", "1/3", "2/3", 0.25], ["Mn", "2d", "2/3", "1/3", 0.25], ["Sn", "2b", 0, 0, 0], ["F", "12i", 0.0118, 0.3645, 0.1401]], "relaxed_in": "r²SCAN+U (U = 1.7 eV on Mn)", "starting_structure": "a calculated one from the Alexandria database"}, "values": {"mean_charges_e": {"Zn": 1.51, "Mn": 1.65, "Sn": 1.71, "F": -0.81}, "mean_basin_volumes_Å3": {"Zn": 8.6, "Mn": 10.1, "Sn": 20.2, "F": 15.3}}, "ground_state": {"method": "r²SCAN+U", "program": "our DFT code", "energy_above_hull_meV_per_atom": 58, "magnetic_order": "ferromagnetic", "kind_of_order_is_decided_in_this_method": false}, "notes_on_the_results": {"notes": ["The remaining notes are on the crystal's structure and ground state.", "The magnetic order is undecided, since the lowest states are too close to rank with confidence.", "The gap depends on the order: in r²SCAN+U and on the same k-points, another state, with opposed spins and no net moment, has a gap that is 0.27 eV wider."]}, "run_times": {"this_property": ["Our DFT code, r²SCAN+U single point with Bader charges (18 atoms, 196 k-points, spin-polarised): 14 s on 16 vCPUs (AMD EPYC)."]}}